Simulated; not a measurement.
{"formula": "GdAl2", "space_group": "Fd-3m", "property": "relaxed structure and ground state", "method": {"name": "PBE+D3", "program": "dft", "in_general": "The crystal is relaxed with density functional theory in a plane-wave PAW code, using PBE+D3, with spin. That is PBE, a GGA functional, with the D3(BJ) correction for dispersion forces. DFT starts from a learned potential's guess (PET-MAD or PET-OMat) where that lies near the starting structure, and from the starting structure too where the guess goes far. A few collinear magnetic orders are tried wherever a moment survives, and the relaxation keeps the starting symmetry unless such an order lowers it. All this is at 0 K, for perfectly ordered crystals, without zero-point energy, spin–orbit coupling or a Hubbard U."}, "structure": {"origin_choice": 2, "cell": {"a": 7.803}, "sites": [["Gd", "8a", 0.125, 0.125, 0.125], ["Al", "16d", 0.5, 0.5, 0.5]], "relaxed_in": "PBE+D3", "starting_structure": "a calculated one from the Materials Project", "before_relaxation": {"space_group": "Fd-3m", "origin_choice": 2, "cell": {"a": 7.884}, "sites": [["Gd", "8a", 0.125, 0.125, 0.125], ["Al", "16d", 0.5, 0.5, 0.5]]}}, "values": {"volume_Å3_per_atom": 19.79, "density_g_per_cm3": 5.91, "formation_energy_eV_per_atom": -0.552, "band_gap_eV": 0.0, "magnetic_order": "ferromagnetic", "net_spin_moment_μB_per_formula_unit": 7.4, "largest_atomic_spin_moment_μB": 7.17}, "notes_on_the_results": {"notes": ["Relaxed GdAl₂: space group Fd-3m, 6 atoms in the primitive cell, 19.79 Å³ per atom, 5.91 g/cm³", "Neighbours: Gd has 12 Al at 3.23 Å and 4 Gd at 3.38 Å. Al has 6 Al at 2.76 Å and 6 Gd at 3.23 Å [icosahedron].", "Formation energy: −0.552 eV per atom, from hcp Gd (space group P6_3/mmc, antiferromagnetic in PBE+D3, unlike the real metal) and fcc Al (space group Fm-3m).", "Magnetism: ferromagnetic, with a net moment of 7.40 μB per formula unit (μ₀M = 1.452 T). The moments within atomic spheres, whose radii are about 0.4 of each atom's shortest bond and so grow with it, are Gd 7.17 μB.", "This is the lowest state found from six collinear starts. On the structure relaxed from parallel spins, rougher runs with fewer k-points give the states these energies in meV per Gd, by the share of Gd–Gd pairs that are opposed: parallel, 0; 1/4 at 3.38 Å and 7/12 at 6.47 Å, +17.2; 1/4 at 3.38 Å and 3/4 at 6.47 Å, +19.9; half at 3.38 Å and half at 6.47 Å, +29; all at 3.38 Å and all at 6.47 Å, +30. With each relaxed and with the full k-points, the best other state lies 16.3 meV per Gd higher. The list leaves out further states, from +47 up.", "Band gap (PBE+D3): none, so it is a metal. The density of states at the Fermi level, averaged over about 0.1 eV, is 0.51 per eV per atom. Its spin polarisation is 37%, in favour of the minority spin."]}, "run_times": {"this_calculation": ["PBE+D3 single point, 10 runs (spin-polarised): from 6 s (6 atoms, 7×7×7 k-mesh, light settings) to 19 s (12 atoms, 216 k-points, light settings) on 4 vCPUs (AMD EPYC), summing to 1.9 min.", "PBE+D3 single point, 3 runs (spin-polarised): from 6 s (12 atoms, 512 k-points) to 41 s (24 atoms, 256 k-points) on 16 vCPUs, summing to 68 s.", "PBE+D3 relaxation (6 atoms, 7×7×7 k-mesh, spin-polarised, 5 steps): 13 s on 4 vCPUs (AMD EPYC).", "PBE+D3 relaxation, 2 runs (spin-polarised): 10 s (12 atoms, 512 k-points, 5 steps) and 27 s (24 atoms, 256 k-points, 4 steps) on 16 vCPUs (AMD EPYC).", "PBE+D3 single point with band energies (6 atoms, 1,024 k-points, bands at 72 k-points, spin-polarised): 16 s on 4 vCPUs (AMD EPYC).", "s-dftd3, D3 dispersion energies at several volumes (6 atoms): 1 s on 4 vCPUs (Intel Xeon).", "Together these used 38 vCPU-minutes."]}}